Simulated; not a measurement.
{"formula": "LiAgHfCl6", "space_group": "P-31c", "property": "effective masses", "method": {"name": "r²SCAN without spin–orbit coupling or phonons, as the bare bands' conductivity masses, averaged over each edge's carriers at 300 K", "program": "The DFT code and BoltzTraP2 26.3.1", "known_error": "In our tests against HSE06 with spin–orbit coupling, r²SCAN's mean masses were 8% off for the electrons of 12 semiconductors and 13% off for the holes of nine, which were mostly too light."}, "notes": ["A carrier's mass is the harmonic mean over directions.", "The distance to the next band is the least at one k-point, among the states within 0.1 eV of the edge.", "Coordinates of k are in the reciprocal axes of the conventional cell.", "The remaining notes are on the crystal's structure and ground state.", "r²SCAN puts Cu's and Ag's filled d levels too high, so such a compound's gap is typically 1 to 2 eV too narrow, and can close."], "values": {"electron_mass_mₑ": 1.3, "electron_masses_by_direction_mₑ": {"in the ab plane": 1.5, "along c": 1.0}, "electron_density_of_states_mass_mₑ": 2.1, "effective_density_of_conduction_states_at_300_K_per_cm3": 7.4e+19, "conduction_bottom_at": "near k = (0.33, 0.33, 0.42)", "distance_to_the_next_conduction_band_eV": 0.19, "hole_mass_mₑ": 1.9, "hole_masses_by_direction_mₑ": {"in the ab plane": 2.0, "along c": 1.7}, "hole_density_of_states_mass_mₑ": 4.5, "effective_density_of_valence_states_at_300_K_per_cm3": 2.4e+20, "valence_top_at": "M", "distance_to_the_next_valence_band_eV": 0.0}, "structure": {"cell": {"a": 6.404, "c": 11.925}, "sites": [["Li", "2c", "1/3", "2/3", 0.25], ["Ag", "2b", 0, 0, 0], ["Hf", "2d", "2/3", "1/3", 0.25], ["Cl", "12i", 0.0113, 0.3597, 0.632]], "relaxed_in": "r²SCAN", "starting_structure": "a calculated one from the Alexandria database"}, "ground_state": {"method": "r²SCAN", "program": "dft", "energy_above_hull_meV_per_atom": 0, "magnetic_order": "none"}, "run_times": {"this_property": ["r²SCAN single point with band energies, 5 runs (18 atoms, 32 k-points): from 10 s (bands at 28 k-points) to 60 s (bands at 320 k-points) on 16 vCPUs (Intel Xeon), summing to 3.0 min.", "r²SCAN single point with band energies (18 atoms, 32 k-points, bands at 1 k-point): 16 s on 4 vCPUs (Intel Xeon).", "BoltzTraP2, band interpolation and Boltzmann transport (18 atoms, 8 bands, 394 irreducible k-points): 5 s on 4 vCPUs (AMD EPYC).", "Together these used 50 vCPU-minutes."]}}